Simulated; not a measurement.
{"formula": "Li2MoBr6", "space_group": "R-3", "property": "refractive index and optical absorption", "method": {"name": "r²SCAN+U+rVV10 by independent particles, moved to HSE06's gap, without excitons, local fields, phonons or spin–orbit coupling", "program": "dft", "known_error": "We have no test on magnets, and in our tests on 54 other crystals with direct gaps over 1.2 eV, it missed the refractive index measured below the gap by 3% on average."}, "notes": ["Those differ slightly, which adds to the error of any difference between the runs, and can by itself fail a check.", "In a magnet one shift for all transitions is crude, and those within an ion's own shell, which colour many such crystals, are missing. Local fields would lower the index and the absorption most for light polarised perpendicular to its layers. In our tests on four layered semiconductors, that index less the one within the layers was 0.2 to 0.6 too high, so a large birefringence may be half the real one, and a small one many times too small or of the wrong sign.", "The onsets share the error of HSE06's gap. In our one test on a magnet of a 4d or 5d metal HSE06's gap was about 2 eV wider than the measured one, and in 44 magnetic insulators of 3d metals it missed by 0.7 eV on average.", "The remaining notes are on the crystal's structure and ground state.", "r²SCAN+U+rVV10 can choose the wrong magnetic order, or give one to a crystal that really has none."], "caution": "Some of these results are doubtful; see the notes after them.", "values": {"refractive_index_at_long_wavelengths": 2.27, "electronic_permittivity": 5.14, "refractive_index_at_589_nm": 1.99, "refractive_index_at_589_nm_by_polarisation": {"across c": 1.95, "along c": 2.08}, "birefringence_at_long_wavelengths": 0.04, "birefringence_at_589_nm": 0.124, "abbe_number": null, "onset_of_direct_absorption_at_1_per_μm_eV": 1.29, "onset_above_band_gap_eV": 0.33, "onset_of_direct_absorption_at_10_per_μm_eV": 1.57, "direct_absorption_at_589_nm_per_μm": 8.0, "efficiency_of_an_ideal_solar_cell_0.5_μm_thick_by_direct_absorption_percent": 22.1}, "structure": {"cell": {"a": 6.592, "c": 18.273}, "sites": [["Li", "6c", 0, 0, 0.3322], ["Mo", "3a", 0, 0, 0], ["Br", "18f", 0.0025, 0.319, 0.0809]], "relaxed_in": "r²SCAN+U+rVV10 (U = 2.7 eV on Mo)", "starting_structure": "a calculated one, made by putting other elements into a structure from the Materials Project or the Crystallography Open Database and relaxing it with the learned potential PET-OMat"}, "ground_state": {"method": "r²SCAN+U+rVV10", "program": "dft", "energy_above_hull_meV_per_atom": 32, "magnetic_order": "ferromagnetic"}, "notes_on_the_results": {"notes": ["Every transition is moved up by 0.54 eV, which makes the least direct gap 1.26 eV, as in HSE06. The band gap in HSE06 is 0.96 eV, and without phonons nothing is absorbed between the two.", "The transition across r²SCAN+U+rVV10's least direct gap, at Γ, is weak: its Kane energy 2|p|²/m is 0.37 eV, as a mean over polarisations (0.00 across c and 1.1 along c). The first transition at that point whose mean Kane energy is 1 eV or more lies 2.86 eV higher.", "Some polarisation reaches 1 per μm at 1.26 eV, and at 1.42 eV all of them do, a spread of 0.16 eV. By axis, it is first reached at 1.42 eV across c and 1.26 eV along c.", "Up to 8 eV, the mean ε₂, smoothed by 0.1 eV, has peaks of 3.0 at 1.7 eV, 4.0 at 4.4 eV, 4.4 at 5.1 eV and 3.2 at 6.2 eV.", "Light of 589 nm lies above the direct gap, so the index there is the real part of a complex one, which we haven't tested and which can change fast with the wavelength. The mean index rises by 0.0616 from 656 to 486 nm, for an Abbe number of 16.2, which doesn't count, since the crystal absorbs at or near those wavelengths.", "Sunlight (AM1.5G) offers 50.3 mA/cm² above the band gap of 0.96 eV, of which a film 500 nm thick on a mirror, with no reflection at its front, absorbs 36.2 by direct transitions. With only the radiative loss of a perfect absorber with that gap, a film's efficiency would be 22.1%. With so indirect a gap a real film also absorbs with a phonon's help, as silicon does, and could be far more efficient.", "The remaining notes are on the crystal's structure and ground state.", "The gap depends on the magnetic order: on the k-points of the final runs in r²SCAN+U+rVV10, an order with opposed spins at +3.4 meV per Mo has a gap about 0.3 eV wider than the given order's.", "The gap in r²SCAN+U+rVV10 may be too narrow, but a U on Mo or W can also open a gap in a crystal that is really a metal."]}, "run_times": {"this_property": ["HSE06 single point with band energies (9 atoms, 50 k-points, bands at 3 k-points, spin-polarised): 25 s on 16 vCPUs (AMD EPYC).", "PBEsol+U single point, 6 runs (9 atoms, 16 k-points, spin-polarised): 4 to 8 s each on 4 vCPUs, summing to 32 s.", "PBEsol+U search for the lowest filling of the orbitals (9 atoms, 16 k-points, spin-polarised, light settings): 50 s on 4 vCPUs (Intel Xeon Platinum 8488C).", "HSE06 single point with band energies (9 atoms, 50 k-points, bands at 3 k-points, spin-polarised): 96 s on 16 vCPUs (Intel Xeon).", "r²SCAN+U+rVV10 single point with independent-particle optics (9 atoms, 200 k-points, 80 bands, k·p interpolation between the k-points, spin-polarised): 30 s on 16 vCPUs (AMD EPYC).", "r²SCAN+U+rVV10 single point with independent-particle optics (9 atoms, 200 k-points, 1 k-point for the optics, 20 empty bands, spin-polarised): 28 s on 16 vCPUs (AMD EPYC).", "Together these used 53 vCPU-minutes."]}}